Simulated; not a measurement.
{"case": "As in place of Si at the interface of SiO₂ on Si(001), rough model", "method": "The results below are calculated by density functional theory, and not measured. Each follows the name of its functional. The learned potential PET-MAD relaxed 281 starting structures. From its lowest and displacements of the best, r²SCAN in our DFT code (PAW, 500 eV, Gaussian smearing of 0.1 eV) relaxed 31 to 0.02 eV/Å on a shifted 3×3 k-mesh, and gave the listed sites' values on 6×6. The slab has a dipole correction. Its two ends are held, at the distance that PET-MAD's relaxation or else the clean cell gave, unless r²SCAN's stress across it was over 0.3 GPa and so reset that. HSE06, also in our DFT code, ran on the whole cell at r²SCAN's structures. Its value is its difference from r²SCAN on 3×3, added to r²SCAN's. Taking that on 2×2 instead moves the energies and shifts that are given by up to 0.06 eV. For the lower density, only each region's lowest site, and any undistorted rival of a distorted one, were relaxed again by r²SCAN in a wider cell, with spin where they had it and values on 3×3. The meshes leave a change of under about 0.03 eV between the densities unresolved. A site has spin only where a moment is given, but HSE06 also allows it on the others that have no wide gap. Nothing has spin–orbit coupling.", "check_against_measurements": "This method failed its check against measurements: at Si/SiO₂, r²SCAN missed six segregation energies from silicon's interior by 0.46 eV (root mean square), binding all five donors and acceptors 0.4 to 0.5 eV too weakly, and HSE06 did no better. Four energies that involve the oxide's interior put the dopant 2.5 to 4.6 eV too high there, and five potential steps missed measured changes in the band offset, mostly at unknown densities of dopant, by 1.06 eV, against 0.64 eV for guessing no change. No measurement tested the offsets themselves, which site is lowest, or any interface but SiO₂ on Si and on SiC.", "numerical_checks": "In 13 cases at insulators, r²SCAN single points in VASP came within 0.06 eV of our DFT code's for one segregation energy each and any shift, and a finer k-mesh moved those by up to 0.03 eV. A longer search found one lower site for that energy, of N by 0.18 eV, and a form of Se in Si that only a dense sheet can take.", "limits": "This is one ordered interface at 0 K, with one dopant atom in each cell. It has no steps, dislocations, vacancies, clusters or second phases, which can dominate a real sample, and nothing tests whether so much of the dopant would dissolve.", "interface": "Calculated figures here are r²SCAN's, unless another method is named. The slab has 30 Å of Si(001), at r²SCAN's lattice constant (a = 5.444 Å), under 14 Å of SiO₂. The oxide is one small network of SiO₄ tetrahedra, of about 2.2 g/cm³ on average, which stands in for the glass but repeats with the cell. The middle of its widest cage is about 3.2 Å from the nearest atom. No bond dangles, and hydrogen closes both outer faces. The cell has five Si atoms that bond both to O and to the semiconductor, with which they are counted. They lie over 3.6 Å of height, and of them one has one O neighbour, one has two O neighbours and three have three O neighbours. Three O atoms each bridge two of them. It is from 256 networks that were annealed by switching bonds under a model of springs. Of the denser ones with this bonding, the learned potential PET-MAD picked and annealed four of low energy, and r²SCAN's energies chose among those. It is metastable, as PET-MAD puts a network with another bonding at least 1 eV a cell lower. A real interface has many local structures, and this is only one. It was relaxed in r²SCAN with its top free, and its outer atoms at both ends are held from then on. Two dozen coolings of 3 ps with PET-MAD, which began at 700 to 1900 K, all returned to it.", "definitions": "The segregation energy is that of the cell with As on the lowest site found at the interface, less that with it on the lowest found in one side's interior, both in place of Si. It is negative where the dopant prefers the interface, which reaches from about 4.1 Å under the boundary to 3.4 Å over it. The boundary is the height at which Si, below, meets SiO₂. The energies in sites count from that lowest site at the interface. Every cell is neutral and has one dopant, so in an interior too the dopants form a sheet. Its carriers can pass to the other side, 1 to 2 nm away, so that reference isn't a bulk crystal's at a set Fermi level. The shift, or potential step, is the rise that the dopant gives to the bands of SiO₂ against those of Si, from the electrostatic potential at each side's deep atoms. As was also tried in place of O or as an interstitial, with DFT only where the potential put that near the lowest. Sites that replace different atoms are compared at the chemical potentials that the crystals Si and SiO₂ set, which is the oxygen-poor limit, with silica or germania in the quartz form.", "warnings": ["Some of these results are doubtful; see the notes after them."], "dopant_density_in_1e14_per_cm2": 1.69, "segregation_energy_eV": {"from the interior of Si": {"r2SCAN": -0.01, "HSE06": 0.0}, "from the interior of SiO₂": {"r2SCAN": null, "HSE06": null}}, "potential_step_eV": {"r2SCAN": -0.42, "HSE06": -0.39}, "lowest_site_at_the_interface": {"relaxed_in": "r2SCAN", "place": "the third atomic layer of Si", "sort": "in place of Si", "height_over_the_boundary_A": -3.8, "neighbours": "4 Si at 2.41 to 2.49 Å", "replaces_atom": 12}, "partition_energy_eV": {"inside SiO₂ less inside Si": {"r2SCAN": null, "HSE06": null}}, "at_a_lower_density_in_r2SCAN": {"dopant_density_in_1e14_per_cm2": 0.84, "segregation_energy_eV": {"from the interior of Si": -0.04, "from the interior of SiO₂": null}, "potential_step_eV": -0.32, "neighbours_at_the_interface": "4 Si at 2.40 to 2.46 Å"}, "over_all_sorts_of_site_in_r2SCAN": {"lowest_sort": {"at the interface": "in place of O", "inside Si": "in place of Si"}, "segregation_energy_eV": {"from the interior of Si": -0.27}, "potential_step_eV": 0.13}, "sites": [{"relaxed_in": "r2SCAN", "place": "the interior of Si", "sort": "in place of Si", "height_over_the_boundary_A": -14.7, "neighbours": "4 Si at 2.44 Å", "replaces_atom": 42, "counts_as_the_interface": false, "energy_eV": {"r2SCAN": 0.01, "HSE06": 0.0}}, {"relaxed_in": "r2SCAN", "place": "the sixth atomic layer of Si", "sort": "in place of Si", "height_over_the_boundary_A": -7.9, "neighbours": "4 Si at 2.41 to 2.45 Å", "replaces_atom": 23, "counts_as_the_interface": false, "energy_eV": {"r2SCAN": 0.04}, "raises_the_upper_ends_levels_against_the_lowers_by_eV": {"r2SCAN": -0.28}}, {"relaxed_in": "r2SCAN", "place": "the third atomic layer of Si", "sort": "in place of Si", "height_over_the_boundary_A": -3.9, "neighbours": "4 Si at 2.40 to 2.45 Å", "replaces_atom": 9, "counts_as_the_interface": true, "energy_eV": {"r2SCAN": 0.09}, "potential_step_eV": {"r2SCAN": -0.43}}, {"relaxed_in": "r2SCAN", "place": "the third atomic layer of Si", "sort": "in place of Si", "height_over_the_boundary_A": -3.8, "neighbours": "4 Si at 2.41 to 2.49 Å", "replaces_atom": 12, "counts_as_the_interface": true, "energy_eV": {"r2SCAN": 0.0, "HSE06": 0.0}, "potential_step_eV": {"r2SCAN": -0.42, "HSE06": -0.39}}, {"relaxed_in": "r2SCAN", "place": "the first atomic layer of Si", "sort": "in place of Si", "height_over_the_boundary_A": -2.6, "neighbours": "1 O at 1.80 Å and 3 Si at 2.47 to 2.54 Å", "replaces_atom": 8, "counts_as_the_interface": true, "energy_eV": {"r2SCAN": 1.41}, "potential_step_eV": {"r2SCAN": -0.27}}, {"relaxed_in": "r2SCAN", "place": "the second atomic layer of Si", "sort": "in place of Si", "height_over_the_boundary_A": -2.6, "neighbours": "4 Si at 2.42 to 2.49 Å", "replaces_atom": 6, "counts_as_the_interface": true, "energy_eV": {"r2SCAN": 0.02, "HSE06": 0.02}, "potential_step_eV": {"r2SCAN": -0.77, "HSE06": -0.76}}, {"relaxed_in": "r2SCAN", "place": "the second atomic layer of Si", "sort": "in place of Si", "height_over_the_boundary_A": -2.3, "neighbours": "4 Si at 2.40 to 2.53 Å", "replaces_atom": 7, "counts_as_the_interface": true, "energy_eV": {"r2SCAN": 0.07}, "potential_step_eV": {"r2SCAN": -0.54}}, {"relaxed_in": "r2SCAN", "place": "the interface", "sort": "in place of O", "height_over_the_boundary_A": -1.2, "neighbours": "3 Si at 2.30 to 2.45 Å", "replaces_atom": 125, "moved_off_that_site_A": 1.2, "largest_move_of_another_atom_A": 1.1, "moment_muB": {"r2SCAN": 1.0}, "counts_as_the_interface": true, "energy_eV": {"r2SCAN": -0.26, "HSE06": -0.26}, "potential_step_eV": {"r2SCAN": 0.13, "HSE06": 0.08}}, {"relaxed_in": "r2SCAN", "place": "the interior of SiO₂", "sort": "in place of Si", "height_over_the_boundary_A": 6.4, "neighbours": "4 O at 1.73 to 1.89 Å", "replaces_atom": 111, "moment_muB": {"r2SCAN": 1.0}, "counts_as_the_interface": false, "energy_eV": {"r2SCAN": 6.55, "HSE06": 6.38}}, {"relaxed_in": "r2SCAN", "place": "the interior of SiO₂", "sort": "in place of O", "height_over_the_boundary_A": 8.1, "neighbours": "2 Si at 2.31 to 2.32 Å", "replaces_atom": 128, "moved_off_that_site_A": 1.2, "largest_move_of_another_atom_A": 0.6, "moment_muB": {"r2SCAN": 1.0}, "counts_as_the_interface": false, "energy_eV": {"r2SCAN": 1.13}}, {"relaxed_in": "r2SCAN", "place": "the interior of SiO₂", "sort": "in place of Si", "height_over_the_boundary_A": 8.6, "neighbours": "4 O at 1.73 to 1.89 Å", "replaces_atom": 108, "largest_move_of_another_atom_A": 0.6, "moment_muB": {"r2SCAN": 1.0}, "counts_as_the_interface": false, "energy_eV": {"r2SCAN": 6.63}, "raises_the_upper_ends_levels_against_the_lowers_by_eV": {"r2SCAN": -0.13}}], "change_in_an_electrons_potential_energy": {"about": "In r²SCAN, with the dopant on that lowest site: the median over the other atoms in slices of 4 Å, against the deep atoms of Si.", "height_over_the_boundary_A": [-29, -26, -21, -17, -14, -11, -6, -2, 2, 6, 10, 13], "eV": [0.01, 0.01, 0.0, -0.02, -0.05, -0.12, -0.28, -0.41, -0.42, -0.42, -0.42, -0.42]}, "why_null": ["For r²SCAN's segregation energy from SiO₂, HSE06's segregation energy from SiO₂, r²SCAN's partition energy, HSE06's partition energy and the lower density's energy from SiO₂: such values for the interior of SiO₂ missed measurements by 2.5 eV or more, so the calculated energies in the oxide are given only in sites."], "structures": {"about": "Cartesian positions in Å, both relaxed in r²SCAN. The doped one has the lowest site at the interface, and began from PET-MAD's relaxed structure. Atoms count from 1.", "cell": [[7.6995, 0.0, 0.0], [0.0, 7.6995, 0.0], [0.0, 0.0, 58.3176]], "boundary_z": 37.05, "held_atoms": [81, 82, 83, 84, 85, 86, 87, 88, 89, 90, 91, 92, 93, 94, 95, 96, 109, 110, 112, 116, 117, 118, 119, 129, 134, 142, 144, 146, 157], "clean": ["Si 6.149 6.860 42.701", "Si 4.092 1.132 38.135", "Si 6.162 5.163 36.612", "Si 3.334 7.325 49.891", "Si 5.597 1.991 34.563", "Si 5.263 5.739 34.473", "Si 1.833 2.012 34.747", "Si 2.822 5.720 34.547", "Si 5.727 3.859 33.147", "Si 5.732 0.011 33.292", "Si 1.974 0.002 33.460", "Si 2.034 3.858 33.271", "Si 3.842 3.799 31.778", "Si 3.814 0.033 31.926", "Si 0.045 7.668 32.045", "Si 0.057 3.883 31.957", "Si 3.849 1.878 30.475", "Si 3.818 5.799 30.550", "Si 0.047 1.904 30.647", "Si 0.009 5.797 30.594", "Si 5.833 1.898 29.226", "Si 5.777 5.790 29.229", "Si 1.901 1.903 29.181", "Si 1.905 5.791 29.191", "Si 5.793 3.845 27.881", "Si 5.802 7.693 27.841", "Si 1.910 7.694 27.813", "Si 1.913 3.849 27.850", "Si 3.860 3.843 26.513", "Si 3.862 7.701 26.491", "Si 7.698 7.688 26.452", "Si 7.695 3.851 26.484", "Si 3.856 1.927 25.133", "Si 3.861 5.767 25.140", "Si 7.697 1.928 25.117", "Si 0.000 5.762 25.106", "Si 5.773 1.926 23.759", "Si 5.772 5.767 23.757", "Si 1.931 1.926 23.768", "Si 1.938 5.767 23.767", "Si 5.773 3.846 22.394", "Si 5.774 7.697 22.403", "Si 1.931 7.697 22.409", "Si 1.933 3.846 22.400", "Si 3.851 3.846 21.033", "Si 3.851 7.698 21.040", "Si 0.004 7.697 21.047", "Si 0.004 3.848 21.042", "Si 3.851 1.921 19.675", "Si 3.851 5.774 19.677", "Si 0.004 1.921 19.682", "Si 0.003 5.774 19.682", "Si 5.779 1.922 18.319", "Si 5.778 5.774 18.319", "Si 1.925 1.922 18.317", "Si 1.926 5.774 18.317", "Si 5.777 3.848 16.959", "Si 5.777 7.698 16.956", "Si 1.925 7.698 16.955", "Si 1.926 3.848 16.957", "Si 3.852 3.848 15.597", "Si 3.852 7.698 15.596", "Si 0.001 7.698 15.594", "Si 0.001 3.849 15.596", "Si 3.851 1.924 14.235", "Si 3.851 5.773 14.235", "Si 0.001 1.924 14.234", "Si 0.001 5.773 14.234", "Si 5.775 1.924 12.873", "Si 5.775 5.774 12.873", "Si 1.926 1.924 12.874", "Si 1.926 5.774 12.874", "Si 5.775 3.849 11.513", "Si 5.775 7.699 11.513", "Si 1.926 7.699 11.514", "Si 1.926 3.849 11.513", "Si 3.850 3.850 10.153", "Si 3.850 7.699 10.154", "Si 0.001 7.699 10.154", "Si 0.001 3.850 10.154", "Si 3.850 1.925 8.796", "Si 3.850 5.775 8.796", "Si 0.000 1.925 8.796", "Si 0.000 5.775 8.796", "Si 5.775 1.925 7.435", "Si 5.775 5.775 7.435", "Si 1.925 1.925 7.435", "Si 1.925 5.775 7.435", "H 5.775 0.771 6.500", "H 5.775 3.079 6.500", "H 5.775 6.929 6.500", "H 5.775 4.621 6.500", "H 1.925 3.079 6.500", "H 1.925 0.771 6.500", "H 1.925 4.621 6.500", "H 1.925 6.929 6.500", "Si 3.766 2.216 36.058", "Si 3.340 4.302 37.061", "Si 6.926 4.213 41.333", "Si 2.335 1.243 44.750", "Si 1.816 4.407 39.755", "Si 4.218 2.984 40.707", "Si 0.053 5.374 47.595", "Si 1.812 7.519 39.680", "Si 6.989 0.030 38.036", "Si 2.625 6.839 46.898", "Si 3.586 0.515 42.098", "Si 5.014 2.665 45.498", "Si 6.096 1.092 50.605", "Si 7.392 6.054 50.669", "Si 7.270 1.867 43.464", "Si 4.729 4.573 50.382", "Si 6.166 2.924 48.227", "Si 7.448 2.336 35.909", "Si 5.402 5.816 45.627", "H 2.227 0.059 50.742", "H 6.005 2.037 51.720", "H 0.841 5.575 51.435", "H 4.128 3.578 51.271", "O 7.110 0.464 42.672", "O 7.122 6.288 37.299", "O 4.747 7.099 41.891", "O 7.127 3.837 36.520", "O 4.017 6.370 46.234", "O 2.539 5.413 36.153", "O 2.925 7.490 48.341", "O 0.271 4.074 40.093", "O 3.469 2.308 45.194", "O 4.629 0.529 50.229", "O 2.953 0.335 43.561", "O 5.772 6.526 44.234", "O 4.810 4.898 37.526", "O 4.326 2.253 39.278", "O 7.079 7.593 51.063", "O 5.421 4.039 40.789", "O 7.002 5.681 42.003", "O 5.220 4.247 45.345", "O 2.773 3.683 40.831", "O 2.720 0.317 38.433", "O 5.402 0.180 38.307", "O 1.549 5.625 47.022", "O 6.104 5.133 51.039", "O 5.092 3.919 48.937", "O 7.682 6.012 49.077", "O 2.368 0.521 41.026", "O 3.662 5.763 50.172", "O 6.621 6.068 46.665", "O 4.331 1.952 41.946", "O 5.408 2.199 47.000", "O 0.238 0.073 39.360", "O 1.955 0.280 45.980", "O 6.022 1.935 44.482", "O 7.434 3.784 47.684", "O 2.292 3.975 38.267", "O 0.981 1.962 44.255", "O 2.066 5.969 39.906", "O 6.701 1.834 49.291", "O 7.509 1.254 37.124", "O 7.266 3.097 42.432"], "doped": ["Si 6.149 6.864 42.701", "Si 4.088 1.134 38.131", "Si 6.179 5.169 36.636", "Si 3.334 7.325 49.890", "Si 5.594 1.986 34.568", "Si 5.317 5.773 34.498", "Si 1.827 1.982 34.759", "Si 2.920 5.836 34.568", "Si 5.722 3.867 33.182", "Si 5.754 0.024 33.290", "Si 1.994 0.011 33.446", "As 2.001 3.906 33.291", "Si 3.866 3.817 31.772", "Si 3.832 0.027 31.926", "Si 0.057 7.661 32.032", "Si -0.018 3.856 31.880", "Si 3.842 1.878 30.487", "Si 3.810 5.811 30.541", "Si 0.043 1.876 30.611", "Si 0.009 5.798 30.573", "Si 5.818 1.895 29.214", "Si 5.771 5.777 29.218", "Si 1.907 1.899 29.169", "Si 1.905 5.781 29.174", "Si 5.791 3.839 27.865", "Si 5.783 7.686 27.828", "Si 1.910 7.689 27.803", "Si 1.915 3.842 27.832", "Si 3.860 3.835 26.494", "Si 3.853 7.690 26.469", "Si 7.691 7.685 26.448", "Si 7.694 3.843 26.470", "Si 3.852 1.919 25.116", "Si 3.855 5.757 25.120", "Si 7.694 1.920 25.105", "Si -0.003 5.759 25.098", "Si 5.771 1.918 23.745", "Si 5.770 5.761 23.744", "Si 1.926 1.918 23.752", "Si 1.931 5.760 23.751", "Si 5.771 3.840 22.381", "Si 5.772 7.690 22.387", "Si 1.928 7.690 22.392", "Si 1.927 3.839 22.384", "Si 3.848 3.841 21.020", "Si 3.849 7.691 21.025", "Si 0.002 7.691 21.030", "Si 0.000 3.841 21.025", "Si 3.849 1.916 19.661", "Si 3.849 5.768 19.662", "Si 0.001 1.916 19.665", "Si 0.001 5.768 19.665", "Si 5.776 1.917 18.302", "Si 5.775 5.769 18.302", "Si 1.924 1.917 18.301", "Si 1.924 5.769 18.301", "Si 5.775 3.844 16.941", "Si 5.775 7.693 16.940", "Si 1.924 7.693 16.939", "Si 1.924 3.844 16.940", "Si 3.850 3.845 15.580", "Si 3.850 7.695 15.579", "Si 0.000 7.695 15.578", "Si 0.000 3.845 15.579", "Si 3.850 1.921 14.218", "Si 3.850 5.770 14.218", "Si 0.000 1.921 14.217", "Si 0.000 5.770 14.217", "Si 5.774 1.922 12.856", "Si 5.774 5.772 12.856", "Si 1.925 1.922 12.856", "Si 1.925 5.772 12.856", "Si 5.775 3.848 11.495", "Si 5.775 7.697 11.496", "Si 1.925 7.697 11.496", "Si 1.925 3.847 11.495", "Si 3.850 3.849 10.135", "Si 3.850 7.699 10.135", "Si 0.000 7.699 10.136", "Si 0.000 3.849 10.135", "Si 3.850 1.925 8.777", "Si 3.850 5.775 8.777", "Si 0.000 1.925 8.777", "Si 0.000 5.775 8.777", "Si 5.775 1.925 7.416", "Si 5.775 5.775 7.416", "Si 1.925 1.925 7.416", "Si 1.925 5.775 7.416", "H 5.775 0.771 6.482", "H 5.775 3.079 6.482", "H 5.775 6.929 6.482", "H 5.775 4.621 6.482", "H 1.925 3.079 6.482", "H 1.925 0.771 6.482", "H 1.925 4.621 6.482", "H 1.925 6.929 6.482", "Si 3.761 2.220 36.056", "Si 3.341 4.306 37.056", "Si 6.923 4.215 41.331", "Si 2.332 1.250 44.753", "Si 1.811 4.421 39.762", "Si 4.215 2.991 40.704", "Si 0.053 5.376 47.595", "Si 1.812 7.533 39.692", "Si 7.001 0.041 38.042", "Si 2.624 6.841 46.897", "Si 3.590 0.530 42.102", "Si 5.011 2.667 45.500", "Si 6.096 1.092 50.605", "Si 7.392 6.054 50.669", "Si 7.266 1.871 43.466", "Si 4.729 4.573 50.382", "Si 6.166 2.924 48.227", "Si 7.441 2.343 35.908", "Si 5.402 5.817 45.626", "H 2.227 0.059 50.742", "H 6.005 2.037 51.720", "H 0.841 5.575 51.435", "H 4.128 3.578 51.271", "O 7.111 0.467 42.674", "O 7.137 6.277 37.351", "O 4.747 7.109 41.893", "O 7.128 3.832 36.549", "O 4.016 6.373 46.231", "O 2.547 5.400 36.117", "O 2.925 7.490 48.341", "O 0.269 4.067 40.094", "O 3.464 2.315 45.200", "O 4.629 0.529 50.229", "O 2.954 0.347 43.563", "O 5.773 6.525 44.233", "O 4.808 4.906 37.523", "O 4.310 2.256 39.276", "O 7.079 7.593 51.063", "O 5.421 4.043 40.777", "O 6.998 5.685 41.996", "O 5.221 4.249 45.348", "O 2.773 3.695 40.831", "O 2.730 0.298 38.438", "O 5.412 0.202 38.294", "O 1.548 5.626 47.020", "O 6.104 5.133 51.039", "O 5.092 3.919 48.937", "O 7.682 6.012 49.077", "O 2.374 0.546 41.027", "O 3.662 5.763 50.172", "O 6.620 6.071 46.666", "O 4.336 1.965 41.947", "O 5.407 2.199 47.002", "O 0.242 0.113 39.370", "O 1.952 0.283 45.980", "O 6.016 1.933 44.483", "O 7.434 3.785 47.683", "O 2.289 4.016 38.268", "O 0.976 1.967 44.258", "O 2.036 5.983 39.943", "O 6.701 1.834 49.291", "O 7.534 1.237 37.102", "O 7.256 3.103 42.437"]}, "notes_on_the_results": {"warnings": ["At the interface r²SCAN puts As 0.26 eV lower in place of O, so the main values aren't those of its lowest site.", "In r²SCAN a site in the second atomic layer of Si is only 0.02 eV over the interface's lowest and gives a shift of −0.77 eV, so the shift hangs on which is taken.", "In r²SCAN a site in the second atomic layer of Si is only 0.07 eV over the interface's lowest and gives a shift of −0.54 eV, so the shift hangs on which is taken.", "The doped cell has a partly filled band. So its step includes the band bending in Si by any carriers that balance the dopant's charge, and isn't a change in the band offset."]}, "run_times": ["r²SCAN relaxation in our DFT code, 40 runs (159 to 318 atoms): 99 to 1,431 s each on 16 vCPUs (AMD EPYC).", "search of the dopant's sites with the learned potential PET-MAD (159 atoms): 601 s on 16 vCPUs (Intel Xeon).", "r²SCAN single point in our DFT code, 29 runs (2 to 318 atoms): 4 to 321 s each on 16 vCPUs (AMD EPYC).", "r²SCAN single point in our DFT code, 5 runs (159 to 318 atoms): 239 to 508 s each on 32 vCPUs (AMD EPYC).", "HSE06 single point in our DFT code, 8 runs (2 to 159 atoms): 7 to 313 s each on 16 vCPUs (AMD EPYC).", "run in our DFT code that needed a larger machine (159 atoms): 434 s on 32 vCPUs (AMD EPYC).", "HSE06 single point in our DFT code (159 atoms): 573 s on 60 vCPUs (Intel Xeon).", "run in our DFT code that needed a larger machine (159 atoms): 1,063 s on 16 vCPUs (AMD EPYC).", "HSE06 single point in our DFT code, 5 runs (159 atoms): 283 to 568 s each on 32 vCPUs (AMD EPYC).", "r²SCAN relaxation in our DFT code (318 atoms): 608 s on 32 vCPUs (AMD EPYC).", "r²SCAN band edges of a bulk crystal in our DFT code, 2 runs (2 atoms): 4 to 5 s each on 16 vCPUs (AMD EPYC).", "HSE06 band edges of a bulk crystal in our DFT code (2 atoms): 6 s on 16 vCPUs (AMD EPYC)."]}